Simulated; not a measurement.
{"formula": "Mg5Pt", "space_group": "Pmma", "property": "plasma frequency and Fermi velocity", "method": {"name": "r²SCAN", "program": "The DFT code and BoltzTraP2 26.3.1", "known_error": "In our tests on 28 metals, its plasma frequencies missed the measured ones by 13% in the median and were mostly too high, most of all in the magnets Fe and FeSn, at 1.7 and 2.6 times the measured."}, "notes": ["BoltzTraP2 interpolated the bands from 6552 irreducible k-points. The sums over the Fermi surface are at 300 K, without spin–orbit coupling. The plasma frequency is Drude's, unscreened. All electrons are taken to have one mean free path λ, which isn't calculated. Correlations that make electrons heavier are left out."], "structure": {"cell": {"a": 9.119, "b": 3.896, "c": 7.238}, "sites": [["Mg", "2a", 0, 0, 0], ["Mg", "2e", 0.25, 0, 0.4224], ["Mg", "2f", 0.25, 0.5, 0.0703], ["Mg", "4j", 0.0705, 0.5, 0.6889], ["Pt", "2e", 0.25, 0, 0.8048]], "relaxed_in": "r²SCAN", "starting_structure": "a calculated one from the Alexandria database"}, "values": {"plasma_frequency_eV": 5.74, "rms_fermi_velocity_1e5_m_per_s": 7.81, "resistivity_times_mean_free_path_1e-16_ohm_m2": 12.5, "lowest_plasma_frequency_eV": 5.2, "highest_plasma_frequency_eV": 6.56, "resistivity_times_mean_free_path_along_best_axis_1e-16_ohm_m2": 9.68, "resistivity_times_mean_free_path_along_worst_axis_1e-16_ohm_m2": 14.9}, "ground_state": {"method": "r²SCAN", "program": "dft", "energy_above_hull_meV_per_atom": 74, "magnetic_order": "none"}, "notes_on_the_results": {"notes": ["The plasma frequency is 6.56 eV along a, 5.35 along b and 5.20 along c, with a root mean square of 5.74. On their own k-mesh, these sums have 0.44 states per eV and atom at the Fermi level.", "The resistivity times λ is 9.68 × 10⁻¹⁶ Ω m² along a, 14.3 along b and 14.9 along c, with a harmonic mean of 12.5."]}, "run_times": {"this_property": ["r²SCAN single point with band energies, 16 runs (12 atoms, 168 k-points): from 9 s (bands at 156 k-points) to 2.0 min (bands at 1,310 k-points) on 16 vCPUs (Intel Xeon), summing to 9.5 min.", "BoltzTraP2, band interpolation and Boltzmann transport, 5 runs (12 atoms): from 9 s (8 bands, 60 irreducible k-points) to 40 s (10 bands, 2,431 irreducible k-points) on 4 vCPUs, summing to 95 s.", "BoltzTraP2, band interpolation and Boltzmann transport (12 atoms, 10 bands, 6,552 irreducible k-points): 2.3 min on 32 vCPUs (AMD EPYC).", "Together these used 3.9 vCPU-hours."]}}